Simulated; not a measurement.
{"formula": "RbAgPtBr6", "space_group": "P312", "property": "effective masses", "method": {"name": "r²SCAN+rVV10 without spin–orbit coupling or phonons, as the bare bands' conductivity masses, averaged over each edge's carriers at 300 K", "program": "The DFT code and BoltzTraP2 26.3.1"}, "notes": ["A carrier's mass is the harmonic mean over directions.", "The distance to the next band is the least at one k-point, among the states within 0.1 eV of the edge.", "Coordinates of k are in the reciprocal axes of the conventional cell.", "The remaining notes are on the crystal's structure and ground state.", "r²SCAN+rVV10 puts Cu's and Ag's filled d levels too high, so such a compound's gap is typically 1 to 2 eV too narrow, and can close."], "caution": "Some of these results are doubtful; see the notes after them.", "values": {"electron_mass_mₑ": 4.5, "electron_masses_by_direction_mₑ": {"in the ab plane": 5.3, "along c": 3.4}, "electron_density_of_states_mass_mₑ": 7.7, "effective_density_of_conduction_states_at_300_K_per_cm3": 5.4e+20, "conduction_bottom_at": "near k = (0.67, −0.33, 0.25)", "distance_to_the_next_conduction_band_eV": 0.07, "hole_mass_mₑ": 8.9, "hole_masses_by_direction_mₑ": {"in the ab plane": 8.8, "along c": 9.0}, "hole_density_of_states_mass_mₑ": 8.8, "effective_density_of_valence_states_at_300_K_per_cm3": 6.6e+20, "valence_top_at": "near k = (0.33, 0.33, 0.13)", "distance_to_the_next_valence_band_eV": 0.0}, "structure": {"cell": {"a": 7.006, "c": 7.202}, "sites": [["Rb", "1a", 0, 0, 0], ["Ag", "1d", "1/3", "2/3", 0.5], ["Pt", "1f", "2/3", "1/3", 0.5], ["Br", "6l", 0.3856, 0.0383, 0.7003]], "relaxed_in": "r²SCAN+rVV10", "starting_structure": "a calculated one from the Alexandria database"}, "ground_state": {"method": "r²SCAN+rVV10", "program": "dft", "energy_above_hull_meV_per_atom": 98, "magnetic_order": "none"}, "notes_on_the_results": {"notes": ["The gap of these bands, 1.15 eV, is well under HSE06's with spin–orbit coupling, 2.10, so their edges may be other states than the real ones, or have other shapes."], "on_the_method": {"known_error": "We have no test on bands as narrow as its electrons' and holes', whose masses depend strongly on the functional, and whose real carriers often hop as small polarons."}}, "run_times": {"this_property": ["r²SCAN+rVV10 single point with band energies, 3 runs (9 atoms, 4×4×4 k-mesh): from 13 s (bands at 30 k-points) to 25 s (bands at 33 k-points) on 4 vCPUs, summing to 58 s.", "r²SCAN+rVV10 single point with band energies, 3 runs (9 atoms, 4×4×4 k-mesh): from 11 s (bands at 177 k-points) to 27 s (bands at 320 k-points) on 16 vCPUs (Intel Xeon), summing to 54 s.", "BoltzTraP2, band interpolation and Boltzmann transport (9 atoms, 4 bands, 200 irreducible k-points): 3 s on 4 vCPUs (AMD EPYC).", "Together these used 18 vCPU-minutes."]}}